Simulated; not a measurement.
{"case": "Si in place of Ga at the interface of Au(001) on β-Ga₂O₃(100)", "method": "The results below are calculated by density functional theory, and not measured. Each follows the name of its functional. The learned potential PET-MAD relaxed 61 starting structures. From its lowest and displacements of the best, r²SCAN in our DFT code (PAW, 500 eV, Gaussian smearing of 0.1 eV) relaxed 13 to 0.02 eV/Å on a shifted 4×4 k-mesh, and gave the listed sites' values on 8×7. The slab has a dipole correction. Its two ends are held, at the distance that PET-MAD's relaxation or else the clean cell gave, unless r²SCAN's stress across it was over 0.3 GPa and so reset that. HSE06, also in our DFT code, ran on the whole cell at r²SCAN's structures. Its value is its difference from r²SCAN on 5×5, added to r²SCAN's. Taking that on 4×4 instead moves the energies and shifts that are given by up to 0.05 eV. Band edges are the bulk crystal's in the same functional, placed in the cell by the potential at its atoms. For the lower density, only each region's lowest site, and any undistorted rival of a distorted one, were relaxed again by r²SCAN in a wider cell, with spin where they had it and values on 3×3. The meshes leave a change of under about 0.03 eV between the densities unresolved. A site has spin only where a moment is given. Nothing has spin–orbit coupling.", "check_against_measurements": "Too few measurements were found to check this method on compounds: r²SCAN missed 5 measured shifts of the barrier, all but one by hydrogen at an unknown density, by 0.06 eV (root mean square), against 0.14 eV for guessing no change. At contacts on Si and Ge the same method failed its checks of both segregation energies and shifts. No measurement tested a segregation or partition energy at a contact on a compound, which site is lowest, the barriers themselves, or any value in HSE06 or at the lower density.", "numerical_checks": "In 24 cases at contacts, r²SCAN single points in VASP came within 0.08 eV of our DFT code's for one segregation energy each and any shift, and a finer k-mesh moved those by up to 0.04 eV. A longer search found no lower site for that energy but for a form of Se in Si that only a dense sheet can take. A slab thinner by a fifth moved four dopants' energies at one contact by up to 0.07 eV from the semiconductor's interior and 0.13 eV from the metal's.", "limits": "This is one ordered interface at 0 K, with one dopant atom in each cell. It has no steps, dislocations, vacancies, clusters or second phases, which can dominate a real sample, and nothing tests whether so much of the dopant would dissolve.", "interface": "Calculated figures here are r²SCAN's, unless another method is named. Au (fcc, space group Fm-3m, with a = 4.12 Å before straining) is laid with its (001) face on β-Ga₂O₃(100), and its [1 1 0] direction along the semiconductor's [0 1 0]. The semiconductor has r²SCAN's own lattice, and the contact is strained to fit it, by +4.2% along that direction and −0.4% across it. This orientation was picked because it fits a small cell, and needn't be the one in which a real film grows. The oxide ends in its (100)B cleavage, between layers of GaO₆ octahedra. The β-Ga₂O₃ ends in a plane of 4 O and 2 Ga. The next plane has 4 Au, and the one over it 4 Au. The two crystals' nearest atoms are 2.77 Å apart. The slab has 22 Å of the semiconductor under 14 Å of the contact. The contact's far face is held on the strained crystal's sites, and is bare. The semiconductor's far face is bare too. The learned potential PET-MAD searched over where the contact begins and how the two lie, with single atoms of Au added or removed, and r²SCAN relaxed 8 of its lowest structures. The lowest of those was taken. Short anneals with that potential then found no lower arrangement of the same atoms. The search may have missed a lower structure, and kept only abrupt ones, so any mixing or further reaction of the two crystals is left out. The structure wasn't compared with a measured one.", "definitions": "The segregation energy is that of the cell with Si on the lowest site found at the interface, less that with it on the lowest found in one side's interior, both in place of Ga. It is negative where the dopant prefers the interface, which reaches from about 4.7 Å under the boundary to 4.4 Å over it. The boundary is the height at which β-Ga₂O₃, below, meets Au. The energies in sites count from that lowest site at the interface. Every cell is neutral and has one dopant, so in an interior too the dopants form a sheet. Its carriers can pass to the other side, 1 to 2 nm away, so that reference isn't a bulk crystal's at a set Fermi level. The shift is the doped cell's barrier for electrons less the clean cell's, from the electrostatic potential at the deep atoms of each side, so that it includes any band bending in the first 1 to 2 nm. The barrier for holes changes by as much the other way. A barrier lies between the Fermi level and a band edge of bulk β-Ga₂O₃, and is negative where the Fermi level is in that band. It wasn't tried in place of O or Au or as an interstitial, where it may lie lower.", "warnings": ["Some of these results are doubtful; see the notes after them."], "dopant_density_in_1e14_per_cm2": 2.83, "segregation_energy_eV": {"from the interior of β-Ga₂O₃": {"r2SCAN": -0.72, "HSE06": -0.59}}, "electron_barrier_shift_eV": {"r2SCAN": -0.25, "HSE06": -0.5}, "lowest_site_at_the_interface": {"relaxed_in": "r2SCAN", "place": "the second atomic layer of β-Ga₂O₃", "sort": "in place of Ga", "height_over_the_boundary_A": -2.4, "neighbours": "4 O at 1.63 to 1.67 Å", "replaces_atom": 66}, "barriers_eV": {"r2SCAN": {"clean": {"for electrons": 0.17, "for holes": 2.86}, "doped": {"for electrons": -0.08, "for holes": 3.11}}, "HSE06": {"clean": {"for electrons": 0.49, "for holes": 3.69}, "doped": {"for electrons": -0.01, "for holes": 4.19}}}, "at_a_lower_density_in_r2SCAN": {"dopant_density_in_1e14_per_cm2": 0.71, "segregation_energy_eV": {"from the interior of β-Ga₂O₃": -0.13}, "electron_barrier_shift_eV": -0.18, "neighbours_at_the_interface": "4 O at 1.65 to 1.66 Å"}, "sites": [{"relaxed_in": "r2SCAN", "place": "the interior of β-Ga₂O₃", "sort": "in place of Ga", "height_over_the_boundary_A": -10.4, "neighbours": "4 O at 1.65 to 1.66 Å", "replaces_atom": 41, "counts_as_the_interface": false, "energy_eV": {"r2SCAN": 0.72, "HSE06": 0.59}, "raises_the_upper_ends_levels_against_the_lowers_by_eV": {"r2SCAN": 0.54}}, {"relaxed_in": "r2SCAN", "place": "the sixth atomic layer of β-Ga₂O₃", "sort": "in place of Ga", "height_over_the_boundary_A": -7.5, "neighbours": "6 O at 1.78 to 1.90 Å", "replaces_atom": 47, "counts_as_the_interface": false, "energy_eV": {"r2SCAN": 1.38}, "raises_the_upper_ends_levels_against_the_lowers_by_eV": {"r2SCAN": 0.38}}, {"relaxed_in": "r2SCAN", "place": "the fourth atomic layer of β-Ga₂O₃", "sort": "in place of Ga", "height_over_the_boundary_A": -4.5, "neighbours": "4 O at 1.61 to 1.68 Å", "replaces_atom": 61, "largest_move_of_another_atom_A": 0.6, "counts_as_the_interface": true, "energy_eV": {"r2SCAN": 0.13, "HSE06": -0.03}, "electron_barrier_shift_eV": {"r2SCAN": -0.41, "HSE06": -0.69}}, {"relaxed_in": "r2SCAN", "place": "the second atomic layer of β-Ga₂O₃", "sort": "in place of Ga", "height_over_the_boundary_A": -2.4, "neighbours": "4 O at 1.63 to 1.67 Å", "replaces_atom": 66, "counts_as_the_interface": true, "energy_eV": {"r2SCAN": 0.0, "HSE06": 0.0}, "electron_barrier_shift_eV": {"r2SCAN": -0.25, "HSE06": -0.5}}, {"relaxed_in": "r2SCAN", "place": "the first atomic layer of β-Ga₂O₃", "sort": "in place of Ga", "height_over_the_boundary_A": -1.8, "neighbours": "5 O at 1.70 to 1.79 Å", "replaces_atom": 67, "counts_as_the_interface": true, "energy_eV": {"r2SCAN": 0.91}, "electron_barrier_shift_eV": {"r2SCAN": -0.21}}], "change_in_an_electrons_potential_energy": {"about": "In r²SCAN, with the dopant on that lowest site: the median over the other atoms in slices of 4 Å, against the deep atoms of β-Ga₂O₃.", "height_over_the_boundary_A": [-22, -18, -14, -10, -6, -2, 2, 6, 10, 14], "eV": [0.05, 0.02, -0.01, -0.05, -0.1, 0.18, 0.21, 0.25, 0.25, 0.25]}, "structures": {"about": "Cartesian positions in Å, both relaxed in r²SCAN. The doped one has the lowest site at the interface, and began from PET-MAD's relaxed structure. Atoms count from 1.", "cell": [[-6.0771, 0.0, 0.0], [-3.0385, -5.8078, 0.0], [0.0, 0.0, 51.5767]], "boundary_z": 29.75, "held_atoms": [1, 2, 3, 4, 5, 15, 21, 22, 23, 24, 25, 35, 99, 100, 103, 104, 107, 108, 111, 112], "clean": ["Ga -4.551 -5.758 7.304", "Ga -3.031 -2.862 6.695", "O -4.551 -1.605 6.446", "O -4.551 -4.112 6.426", "O -3.031 -5.745 8.366", "Ga -1.512 -2.852 9.606", "Ga -6.070 -1.423 13.321", "Ga -6.070 -0.034 10.320", "Ga -7.589 -4.256 12.531", "O -4.551 -1.232 10.441", "O -3.031 -3.035 12.441", "O -7.589 -4.463 10.524", "O -3.031 -5.638 12.351", "O -4.551 -1.383 14.358", "O -3.031 -2.885 8.588", "Ga -6.070 -4.334 15.493", "Ga -4.551 -1.515 16.293", "O -3.031 -2.723 16.366", "O -3.031 -0.115 16.470", "O -7.589 -4.374 14.460", "Ga -7.589 -5.758 7.304", "Ga -6.070 -2.861 6.695", "O -1.512 -1.605 6.446", "O -7.589 -4.112 6.426", "O -6.070 -5.745 8.366", "Ga -4.550 -2.852 9.606", "Ga -3.031 -1.423 13.321", "Ga -3.031 -0.034 10.319", "Ga -4.551 -4.256 12.531", "O -1.512 -1.232 10.441", "O -6.070 -3.035 12.441", "O -4.551 -4.463 10.524", "O -6.070 -5.638 12.351", "O -1.512 -1.383 14.358", "O -6.070 -2.885 8.588", "Ga -3.031 -4.334 15.493", "Ga -1.512 -1.515 16.293", "O -6.070 -2.723 16.366", "O -6.070 -0.115 16.470", "O -4.551 -4.374 14.460", "Ga -4.551 -2.887 19.275", "Ga -6.070 -5.708 18.473", "O -7.589 -4.498 18.401", "O -4.551 -1.300 18.295", "O -3.032 -2.847 20.308", "Ga -4.551 -5.799 21.443", "Ga -3.032 -2.970 22.239", "O -7.589 -4.187 22.322", "O -1.512 -1.582 22.418", "O -3.032 -0.032 20.407", "Ga -1.512 -2.887 19.275", "Ga -3.032 -5.708 18.473", "O -4.551 -4.498 18.401", "O -1.512 -1.300 18.296", "O -6.070 -2.847 20.308", "Ga -7.589 -5.799 21.443", "Ga -6.070 -2.970 22.239", "O -4.551 -4.187 22.322", "O -4.551 -1.582 22.418", "O -6.070 -0.032 20.407", "Ga -3.031 -4.364 25.184", "Ga -1.512 -1.374 24.440", "O -3.032 -0.173 24.335", "O -3.032 -2.760 24.247", "O -7.589 -4.332 26.208", "Ga -6.070 -1.461 27.446", "Ga -7.590 -4.358 28.115", "O -6.070 -5.621 28.319", "O -6.070 -3.098 28.342", "O -1.513 -1.475 26.392", "Au -7.518 -4.353 33.089", "Au -9.039 -5.806 35.085", "Au -1.443 -1.451 37.083", "Au -4.479 -1.449 33.080", "Au -6.000 -2.901 35.086", "Au -7.520 -4.355 37.087", "Au -9.034 -5.802 31.125", "Au -5.995 -2.901 31.126", "Ga -6.070 -4.364 25.184", "Ga -4.551 -1.374 24.440", "O -6.070 -0.173 24.335", "O -6.070 -2.760 24.247", "O -4.551 -4.332 26.208", "Ga -3.032 -1.461 27.446", "Ga -4.551 -4.358 28.115", "O -3.032 -5.621 28.319", "O -3.032 -3.098 28.342", "O -4.551 -1.475 26.392", "Au -4.480 -4.353 33.089", "Au -6.000 -5.806 35.085", "Au -4.481 -1.451 37.083", "Au -1.441 -1.449 33.080", "Au -2.962 -2.901 35.086", "Au -4.481 -4.355 37.087", "Au -5.995 -5.802 31.125", "Au -2.957 -2.901 31.126", "Au -2.962 -0.001 39.084", "Au -4.481 -1.453 41.087", "Au -6.002 -2.907 43.080", "Au -7.528 -4.367 45.077", "Au -6.000 -0.001 39.084", "Au -1.443 -1.453 41.087", "Au -2.963 -2.907 43.080", "Au -4.490 -4.367 45.077", "Au -6.000 -2.902 39.085", "Au -7.520 -4.357 41.084", "Au -6.002 -0.003 43.080", "Au -1.451 -1.464 45.077", "Au -2.962 -2.902 39.085", "Au -4.481 -4.357 41.084", "Au -2.963 -0.003 43.080", "Au -4.490 -1.464 45.077"], "doped": ["Ga -4.551 -5.758 7.559", "Ga -3.031 -2.862 6.950", "O -4.551 -1.605 6.701", "O -4.551 -4.112 6.681", "O -3.031 -5.745 8.621", "Ga -1.513 -2.890 9.861", "Ga -6.159 -1.486 13.567", "Ga -6.097 -0.075 10.568", "Ga -7.660 -4.317 12.784", "O -4.574 -1.270 10.696", "O -3.106 -3.099 12.696", "O -7.628 -4.503 10.777", "O -3.090 -5.697 12.603", "O -4.642 -1.470 14.608", "O -3.031 -2.885 8.843", "Ga -6.170 -4.455 15.743", "Ga -4.670 -1.639 16.536", "O -3.147 -2.844 16.615", "O -3.163 -0.238 16.720", "O -7.688 -4.471 14.712", "Ga -7.589 -5.758 7.559", "Ga -6.070 -2.861 6.950", "O -1.512 -1.605 6.701", "O -7.589 -4.112 6.681", "O -6.070 -5.745 8.621", "Ga -4.552 -2.890 9.861", "Ga -3.121 -1.486 13.567", "Ga -3.059 -0.075 10.568", "Ga -4.621 -4.317 12.783", "O -1.535 -1.270 10.696", "O -6.144 -3.099 12.696", "O -4.589 -4.503 10.777", "O -6.129 -5.697 12.603", "O -1.603 -1.470 14.608", "O -6.070 -2.885 8.843", "Ga -3.132 -4.455 15.743", "Ga -1.631 -1.639 16.536", "O -6.185 -2.844 16.615", "O -6.201 -0.238 16.720", "O -4.649 -4.471 14.712", "Ga -4.733 -3.033 19.522", "Ga -6.233 -5.851 18.718", "O -7.756 -4.645 18.654", "O -4.702 -1.444 18.544", "O -3.215 -3.017 20.560", "Ga -4.742 -6.002 21.681", "Ga -3.244 -3.184 22.489", "O -7.798 -4.395 22.564", "O -1.742 -1.784 22.663", "O -3.222 -0.211 20.651", "Ga -1.695 -3.033 19.522", "Ga -3.195 -5.852 18.718", "O -4.718 -4.645 18.654", "O -1.663 -1.444 18.544", "O -6.254 -3.015 20.560", "Ga -7.783 -6.002 21.681", "Ga -6.281 -3.192 22.486", "O -4.757 -4.395 22.564", "O -4.769 -1.784 22.663", "O -6.261 -0.215 20.649", "Ga -3.303 -4.588 25.475", "Ga -1.759 -1.594 24.656", "O -3.293 -0.417 24.670", "O -3.276 -2.976 24.511", "O -7.871 -4.553 26.487", "Si -6.367 -1.734 27.563", "Ga -7.887 -4.632 28.457", "O -6.373 -5.856 28.351", "O -6.373 -3.143 28.401", "O -1.687 -1.749 26.646", "Au -7.051 -3.909 33.077", "Au -8.675 -5.448 35.065", "Au -1.175 -1.182 37.071", "Au -4.021 -0.974 33.054", "Au -5.642 -2.541 35.080", "Au -7.251 -4.092 37.078", "Au -8.398 -5.247 30.990", "Au -5.489 -2.381 31.139", "Ga -6.342 -4.580 25.500", "Ga -4.818 -1.595 24.658", "O -6.329 -0.386 24.578", "O -6.312 -2.993 24.486", "O -4.815 -4.553 26.486", "Ga -3.326 -1.742 27.659", "Ga -4.835 -4.645 28.454", "O -3.342 -6.092 28.312", "O -3.331 -3.388 28.480", "O -4.960 -1.745 26.655", "Au -4.016 -3.910 33.080", "Au -5.636 -5.450 35.067", "Au -4.214 -1.181 37.071", "Au -0.982 -0.977 33.053", "Au -2.604 -2.542 35.077", "Au -4.212 -4.091 37.078", "Au -5.351 -5.238 30.990", "Au -2.457 -2.379 31.142", "Au -2.789 0.170 39.080", "Au -4.398 -1.369 41.082", "Au -6.002 -2.907 43.080", "Au -7.528 -4.367 45.077", "Au -5.828 0.169 39.080", "Au -1.359 -1.369 41.081", "Au -2.963 -2.907 43.080", "Au -4.490 -4.367 45.077", "Au -5.825 -2.730 39.080", "Au -7.436 -4.273 41.078", "Au -6.002 -0.003 43.080", "Au -1.451 -1.464 45.077", "Au -2.787 -2.729 39.079", "Au -4.397 -4.273 41.078", "Au -2.963 -0.003 43.080", "Au -4.490 -1.464 45.077"]}, "notes_on_the_results": {"warnings": ["In r²SCAN the Fermi level of the doped cell lies at or past a band edge of β-Ga₂O₃. Carriers then limit the shift, which depends on the method's gap and the slab's thickness.", "In HSE06 the Fermi level of the doped cell lies at or past a band edge of β-Ga₂O₃. Carriers then limit the shift, which depends on the method's gap and the slab's thickness.", "In r²SCAN the segregation energy from β-Ga₂O₃ changes by +0.59 eV at the lower density, so the main value isn't a lone dopant's."]}, "run_times": ["r²SCAN relaxation in our DFT code, 34 runs (112 atoms): 119 to 893 s each on 16 vCPUs (AMD EPYC).", "search of the dopant's sites with the learned potential PET-MAD (112 atoms): 225 s on 16 vCPUs (AMD EPYC).", "r²SCAN single point in our DFT code, 17 runs (112 atoms): 136 to 524 s each on 16 vCPUs (AMD EPYC, Intel Xeon).", "HSE06 single point in our DFT code, 4 runs (112 atoms): 313 to 683 s each on 60 vCPUs (AMD EPYC, Intel Xeon).", "HSE06 single point in our DFT code, 4 runs (112 atoms): 272 to 361 s each on 32 vCPUs (AMD EPYC).", "r²SCAN relaxation in our DFT code, 3 runs (448 atoms): 369 to 2,480 s each on 32 vCPUs (AMD EPYC).", "r²SCAN single point in our DFT code, 3 runs (448 atoms): 421 to 1,192 s each on 32 vCPUs (AMD EPYC).", "r²SCAN band edges of a bulk crystal in our DFT code, 2 runs (10 atoms): 10 to 37 s each on 16 vCPUs (AMD EPYC).", "HSE06 band edges of a bulk crystal in our DFT code (10 atoms): 34 s on 16 vCPUs (AMD EPYC)."]}